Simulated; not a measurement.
{"formula": "CaPa2F11", "space_group": "Ibam", "property": "band gap", "method": {"name": "HSE06, without phonons or spin–orbit coupling", "program": "dft", "known_error": "We have no test on such magnets, and in our tests on four magnetic dioxides of actinides HSE06 missed the measured gap by 0.3 eV on average."}, "notes": ["The least direct gap is taken within one spin.", "HSE06 with spin–orbit coupling isn't set up here for magnets.", "Spin–orbit coupling, which is left out, splits a partly filled f shell, and may change this gap markedly.", "Coordinates of k are in the reciprocal axes of the conventional cell.", "The remaining notes are on the crystal's structure and ground state.", "Few compounds of Pa have been made, so a missing competing phase is likelier than usual.", "A partly filled 5f shell has several states in r²SCAN, and a calculation can end in one that is up to 0.1 eV per atom above the lowest, with another gap and another ranking of the magnetic orders.", "r²SCAN can give a metal moments that are too large, or that the real one lacks, and can choose the wrong order."], "caution": "The crystal's structure or ground state is in some doubt; see the notes after the results.", "structure": {"cell": {"a": 8.492, "b": 10.401, "c": 10.954}, "sites": [["Ca", "4a", 0, 0, 0.25], ["Pa", "8j", 0.1508, 0.3175, 0], ["F", "4d", 0.5, 0, 0], ["F", "8j", 0.1271, 0.7117, 0], ["F", "16k", 0.0945, 0.1801, 0.1399], ["F", "16k", 0.2233, 0.0742, 0.3647]], "relaxed_in": "r²SCAN", "starting_structure": "a calculated one from the Alexandria database"}, "values": {"band_gap_eV": 0.15, "gap_type": "indirect, but nearly direct", "valence_top_at": "zone-boundary point k = (0, 0, 1)", "conduction_bottom_at": "Γ", "least_direct_gap_eV": 0.17, "least_direct_gap_at": "zone-boundary point k = (0, 0, 1)", "band_gap_with_spin_orbit_eV": null, "sizes_of_the_largest_moments_within_atomic_spheres_μB": {"Pa": 0.39}}, "ground_state": {"method": "r²SCAN", "program": "dft", "energy_above_hull_meV_per_atom": 36, "band_gap_eV": 0.0, "band_gap_with_spin_orbit_eV": 0.0, "magnetic_order": "ferromagnetic", "kind_of_order_is_decided_in_this_method": false}, "notes_on_the_results": {"notes": ["Both edges belong to the majority spin.", "The remaining notes are on the crystal's structure and ground state.", "The ground state's moments on protactinium are the spins alone, without the orbital moments that spin–orbit coupling brings. The real moments on protactinium, and their order, may be quite different, or they may vanish.", "The magnetic order is undecided, since the lowest states are too close to rank with confidence.", "The ground state's Fermi level lies about 0.1 eV above a gap of about 4.8 eV, with 2 electrons between them for every 28 atoms, and less than 0.1 eV below a gap of about 0.7 eV, with 2 holes between them for every 28 atoms. r²SCAN puts the filled 5f levels of protactinium too high and the empty ones too low, which can close a gap, and then makes its magnetic order unreliable. Such salts are usually insulators, so the real crystal may well have a gap."]}, "run_times": {"this_property": ["HSE06 single point with band energies, 3 runs (28 atoms, 45 k-points, spin-polarised): from 5.2 min (bands at 4 k-points) to 58 min (bands at 5 k-points) on 32 vCPUs, summing to 72 min.", "PBEsol+U single point, 2 runs (28 atoms, 2×2×2 k-mesh, spin-polarised): 42 to 43 s each on 4 vCPUs (Intel Xeon 6975P-C).", "PBEsol+U search for the lowest filling of the orbitals (28 atoms, 2×2×2 k-mesh, spin-polarised, light settings): 9.1 min on 4 vCPUs (Intel Xeon 6975P-C).", "Together these used 39 vCPU-hours."]}}